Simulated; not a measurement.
{"formula": "AgSO3F", "space_group": "P2_1", "property": "point defect", "of": {"defect": "O vacancy", "site": ["O", "2a", 0.2156, 0.6151, 0.8896]}, "method": {"name": "DD-RSH-CAM supercell at one k-point, with the atoms held where r²SCAN left them after a search in PBEsol, and corrected for its size", "program": "VASP 6.6.1, with our DFT code for the band gap and the permittivities, and pydefect 0.10.1 for the correction", "known_error": "Seven anion vacancies' levels were 0.2 eV from measured ones on average."}, "notes": ["Only the nearest neighbours are listed, so longer bonds may be left out.", "The remaining notes are on the crystal's structure and ground state.", "r²SCAN puts Cu's and Ag's filled d levels too high, so such a compound's gap is typically 0.8 to 1.5 eV too narrow, and can close."], "caution": "Some of these results are doubtful; see the notes after them.", "structure": {"cell": {"a": 5.402, "b": 8.205, "c": 7.57, "beta": 94.94}, "sites": [["Ag", "2a", 0.2074, 0, 0.1942], ["Ag", "2a", 0.2076, 0.5253, 0.2227], ["S", "2a", 0.2742, 0.2844, 0.6511], ["S", "2a", 0.3231, 0.7619, 0.8228], ["O", "2a", 0.0593, 0.2676, 0.7523], ["O", "2a", 0.2156, 0.6151, 0.8896], ["O", "2a", 0.2201, 0.9144, 0.8791], ["O", "2a", 0.2632, 0.4164, 0.5261], ["O", "2a", 0.4067, 0.2599, 0.1705], ["O", "2a", 0.488, 0.7646, 0.2457], ["F", "2a", 0.2396, 0.7582, 0.6177], ["F", "2a", 0.2587, 0.1233, 0.5315]], "relaxed_in": "r²SCAN", "starting_structure": "a calculated one from the Materials Project"}, "values": {"host_band_gap_eV": 7.38, "stable_charges": [2, 0], "further_charges_may_be_stable": true, "transition_levels": [{"charges": "+2/0", "above_valence_band_eV": 2.22, "below_conduction_band_eV": 5.16}]}, "ground_state": {"method": "r²SCAN", "program": "our DFT code", "energy_above_hull_meV_per_atom": 0, "magnetic_order": "none"}, "notes_on_the_results": {"notes": ["Charges from +2 to 0 were calculated, in a supercell of 72 atoms whose images lie 9.7 Å apart. There, at one mean-value k-point, away from Γ, VASP relaxed about 13 defect structures with PBEsol, and then, with r²SCAN, the best at each charge that the defect held. A relaxation stops, often at its first step in the second functional, once it is predicted to gain under 4 meV more in the first or 8 meV in the second, and that gain is counted. One that runs out of steps may have up to 50 meV left. The size correction (after Kumagai and Oba) uses a static permittivity of 5.6 to 6.3 by axis. Of three sites it is on the one that is lowest at a charge of +2, by 0.01 and 0.02 eV in PBEsol. Its other charges were started only there, and on another site its levels may differ. Of the six sites that O has, only three were calculated.", "VASP then ran DD-RSH-CAM on three of the defect's structures and on the perfect cell, with the atoms held. Those are the states that were stable in r²SCAN or might become so, and the hybrid hasn't tested any other charge. The valence-band top is the perfect cell's highest level, moved by r²SCAN's step from its k-point to the true top, and the gap of 7.4 eV is DD-RSH-CAM's by our DFT code. DD-RSH-CAM's share of exact exchange falls from 100% at short range to 38% at long range, which is the inverse of the crystal's electronic permittivity, and is half way between at 0.3 Å.", "As the Fermi level rises through the gap, the defect's charge goes from +2 to 0. (+2/0) lies 2.22 eV above the valence-band top and 5.16 eV below the conduction-band bottom. It takes more than one electron at once (negative U), and there the charge +1 lies 1.19 eV higher. No negative state was found to be stable in the gap.", "Counting from the valence-band top, the study from r²SCAN's energies, in HSE06's gap of 4.4 eV, has (+2/0) at 0.06 eV. That puts (+2/0) 4.34 eV below HSE06's conduction-band bottom.", "At a charge of +2, one F atom nearby moves 1.4 Å towards the site, and then has 1 S at 1.55 Å. At a charge of 0, its nearest S (at first 1.45 Å away) moves about 0.1 Å inwards.", "At a charge of +2, DD-RSH-CAM leaves a force of 3.8 eV/Å, net of any in the perfect cell, on an atom, so that state might gain up to some tenths of an eV by relaxing.", "Where this defect's charge is +2, an atom has left its site, or a carrier lies some way off, so the defect has no clear centre. The size correction's point charge is then put at whichever of several places, among the defect's parts, makes the correction largest. One point charge describes so extended a defect only roughly, so that energy and its levels are less sure.", "No run was made at a negative charge, since the search stops where PBEsol shows no level of the defect's own for more electrons, so such a state isn't ruled out. Not every starting structure settled in the search for a distortion that traps an electron at a charge of +2, so a lower state at a charge of +1 may have been missed.", "The study in r²SCAN has these doubts, which the hybrid hasn't tested. With the Fermi level at the conduction-band bottom, F on O's site and a distant vacancy of F together cost 3.2 eV less, so there this vacancy may turn into such a pair.", "In the study in r²SCAN, the last hole at a charge of +2 is bound hardly more deeply, if at all, than one that traps itself in the perfect crystal, which gains 1.04 eV with its self-interaction avoided. So it may belong or pass to the host, and that charge may not be stable. In our tests on nine oxides of Zn, Cd or main-group metals, DD-RSH-CAM's gap was always wider than the measured one, by 0.7 eV on average. So this gap may be too wide, and levels may lie nearer one edge or both than is given.", "At +2 the search also started with the cation that has lost its O bonded to another anion nearby. The sites were compared without such starts, which only the reported one had. A lower form that none of the starts leads to isn't ruled out."]}, "run_times": {"this_property": ["Our DFT code, r²SCAN DFPT permittivity and Born charges with their ground state (24 atoms, 36 k-points, further k-points of its own for the field's response): 67 s on 16 vCPUs (Intel Xeon).", "Our DFT code, RPA@r²SCAN dielectric matrix at one q-point with its ground state (24 atoms, 2 k-points, 1,395 empty bands, 150 eV screening cutoff): 27 s on 16 vCPUs (AMD EPYC).", "Our DFT code, DD-RSH-CAM single point (24 atoms, 36 k-points): 2.6 min on 16 vCPUs (Intel Xeon).", "Our DFT code, DD-RSH-CAM's screened stand-in single point with band energies (24 atoms, 36 k-points, bands at 1 k-point): 4.6 min on 16 vCPUs (Intel Xeon).", "Our DFT code, r²SCAN single point (24 atoms, 36 k-points): 24 s on 4 vCPUs (Intel Xeon 6975P-C).", "Our DFT code, HSE06 single point with band energies (24 atoms, 36 k-points, bands at 1 k-point): 2.5 min on 16 vCPUs (AMD EPYC).", "Our DFT code, r²SCAN single point with band energies (24 atoms, 60 k-points, bands at 4 k-points): 18 s on 4 vCPUs (AMD EPYC 9R45).", "Our DFT code, r²SCAN DFPT Γ-point phonons, permittivity and Born charges with their ground state (24 atoms, 36 k-points, further k-points of its own for the field's response): 7 s on one H100 GPU.", "pydefect, finite-size charge corrections, 22 runs: 2 to 8 s each on 4 vCPUs, summing to 78 s.", "Its runs, timed or not, include those on the perfect crystal, and the semilocal search for the defect's structures."]}}